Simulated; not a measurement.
{"formula": "YIrGa4", "space_group": "Pmma", "property": "optical response and colour of a metal", "method": {"name": "r²SCAN", "program": "dft", "known_error": "In our tests on 21 metals, its reflectance near 633 nm missed the measured one by 4 percentage points in the median, but by 19 to 28 in copper, TiN and AuAl₂, and in an earlier test by 38 in VN."}, "notes": ["The spectrum is that of independent particles, without local fields or spin–orbit coupling. The free electrons' damping isn't calculated, but taken as 0.1 eV. The transitions between bands are smeared by 0.1 eV, and their lifetimes, which would smooth peaks and dips, are left out.", "A reflectance is a flat surface's at normal incidence, and the colour is that of its mirror reflection in daylight. They and ε are means over polarisations. The film is free-standing and has that mean ε, and the sunlight is AM1.5G. The sphere is far smaller than the wavelength, and a value for a range is a mean over photon energy.", "The lowest plasmon is taken as the first energy at which ε₁ rises through zero with an ε₂ under 2, or under 5 if that zero is sharp. The strongest peak of energy loss can lie far higher. Over 8 eV ε₁ often grazes zero, so the plasmon can be many eV wide, and another zero could have counted. Its energy hasn't been tested against measurement."], "values": {"unscreened_plasma_energy_of_free_electrons_eV": 2.93, "least_unscreened_plasma_energy_over_polarisations_eV": 2.82, "polarisation_of_plasmon_and_onset": "none, as they are those of the mean ε", "lowest_plasmon_eV": 14.86, "interband_onset_eV": null, "reflectance_percent": {"450 nm": 58, "550 nm": 57, "633 nm": 58, "650 nm": 58}, "permittivity_at_633_nm": {"ε1": 7.3, "ε2": 32}, "interband_ε2": {"0.5 eV": 12, "0.75 eV": 18, "1 eV": 24, "1.25 eV": 29, "1.5 eV": 34, "2 eV": 31, "3 eV": 18, "5 eV": 11}, "colour_CIELAB": {"L*": 80, "a*": 1, "b*": -1, "C*": 1}, "sunlight_absorbed_by_an_opaque_piece_percent": 44, "daylight_through_a_10_nm_film_percent": 15, "width_of_hyperbolic_range_eV": 0.0, "absorption_of_a_small_sphere_in_water_um2_per_um3": {"400 to 700 nm": 10, "700 to 1350 nm": 2.8}, "mean_interband_ε2_from_800_to_2500_nm": 24}, "structure": {"cell": {"a": 7.71, "b": 4.065, "c": 6.842}, "sites": [["Y", "2e", 0.25, 0, 0.3685], ["Ir", "2e", 0.25, 0, 0.7965], ["Ga", "2a", 0, 0, 0], ["Ga", "2f", 0.25, 0.5, 0.0504], ["Ga", "4j", 0.0636, 0.5, 0.676]], "relaxed_in": "r²SCAN", "starting_structure": "a calculated one from the Alexandria database"}, "ground_state": {"method": "r²SCAN", "program": "dft", "energy_above_hull_meV_per_atom": 97, "magnetic_order": "none"}, "notes_on_the_results": {"notes": ["The free electrons' plasma energy is 2.93 eV (3.0 along a, 3.0 along b and 2.8 along c). The mean ε₁ first rises through zero at 0.47 eV, but with an ε₂ of 20 that is too damped to count as a plasmon. The lowest zero that is sharp, or has little loss, is the plasmon at 14.86 eV.", "Up to 8 eV, the mean ε₂ of the transitions between bands has a local peak of 34 at 1.6 eV. It is already over 1 at 0.3 eV, the lowest energy that is looked at, so no onset is given. A clear window, in which it stays under 1 just above the plasmon, is looked for only where the plasmon lies under 5 eV.", "At 633 nm, depending on the polarisation, it reflects 58% along a, 56% along b and 61% along c, a contrast of 5 points.", "The absorption of a small sphere of it in water has no strong, clear peak between 0.5 and 5 eV, but rises to 49 μm² per μm³ by 5 eV. The sphere's plasmon needs ε₁ near −3.5 and a small ε₂.", "From 2.32 eV to 3.98 eV, ε₁ is negative for one polarisation and positive for another, and that is the widest of several such stretches. But to count as hyperbolic it has to be larger in size than ε₂ in both, and no such range is 0.05 eV wide. Within that stretch it comes nearest at 2.60 eV, where ε is −4.5 + 25i along a, 4.0 + 22i along b and −4.3 + 27i along c."]}, "run_times": {"this_property": ["r²SCAN single point with independent-particle optics (12 atoms, 300 k-points, 150-point k-mesh for the optics, 166 bands, k·p interpolation between the k-points): 65 s on 4 vCPUs (AMD EPYC)."]}}